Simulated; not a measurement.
{"film": "amorphous Ga–Zn oxide (Ga:Zn = 1:5)", "defect": "an added O₂ molecule", "series": "O₂ molecules in amorphous Ga–Zn oxide (Ga:Zn = 1:5), from site to site", "method": "Plane-wave PAW DFT in our DFT code, at the one k-point (¼, ¼, ¼) and at the film's own fixed lattice. r²SCAN found the structures, with the middle of a smooth cutoff at 330 eV in the searches and then at 540 eV. HSE06, DD-PBE0 and HISS are single points at those structures, at 510 eV. DD-PBE0 has 1/ε∞ = 0.288 of exact exchange, by the film's calculated ε∞, and HISS is a double range-separated hybrid. An even number of electrons was relaxed without spin, and then tested for a lower magnetic state in r²SCAN, but not in the hybrids. \"HSE06, relaxed\" is no single point, but has each structure converged again in HSE06. At each charge DFT relaxed starting structures about the site. Where a first round of those gave a form of the wanted sort, with an even number of electrons, a learned potential proposed more. The lowest form of that sort was taken, which needn't be the lowest in the cell. Where hops were searched, it then settled, step by step, into any lower minimum that it reaches with its charge kept, either over less than 0.2 eV or, if that minimum is no hop away, by a way no higher than its lowest hop. The film wasn't annealed about it. The two added O stay bonded: as a molecule at 0, a superoxide at −1 and a peroxide at −2. Unlike other even forms, the molecule was relaxed with spin, as a triplet, and has to keep at least 1.4 of its spin of 2 on its own atoms. Two separate added O may lie lower, and so may the charge −4, as two oxide ions. The first starts lay within about 3.5 Å of the chosen O, and were followed wherever they relaxed to. No dispersion correction was added, which would lower a molecule's energy in the film. Its turning and rattling are treated as harmonic vibrations, which is crude in a wide void. A formation energy has the Fermi level at the same method's conduction edge, counts O from ½O₂ at rest, and has Kumagai and Oba's correction for a charge's images. A level (q/q′) is the Fermi level at which those charges' lowest forms tie. Unless they say otherwise, levels are counted from the same method's conduction edge in the perfect cell, with its atoms at rest, so a positive one is in the band. The valence edge is that cell's highest filled level, and a level under it means that the holes would rather be in the band. Two charges' forms may lie at different places, and what is calculated from both then includes the energy of that move. The edges are from a 2×2×2 mesh through Γ. Electrons that spread over more than a quarter of the atoms are the band's, and give no value. Atoms' charges and spins, lengths and harmonic wavenumbers are r²SCAN's, the last with all but the defect's own atoms held. A free energy adds the ideal gases, those atoms' modes and an O₂'s spin states, less the chosen O's three modes for each O of the film that those atoms include or replace, and no other change in the film's vibrations or edges. To see whether the glass itself had relaxed, each of r²SCAN's forms was undone and relaxed, which can miss a gain. A form one hop away wasn't, and may include one. It's the end of a hop that was recorded, and others may end lower. In, Ga and Zn count as bonded to O, F or N within 2.65, 2.35 and 2.5 Å, and to Cl within 0.35 more. Two anions are bonded within 2.1 Å, or 2.3 with Cl. A metal's count of O leaves out an added O₂. Its bond to O is broken or made if it passes that length by 0.15 Å on both sides. Coordinates are in Å from the middle of the defect's anions, or from the O that has most of a lone hole, as are a form's distances to the chosen site and to other forms. The film's change leaves out any atom that is added or taken out, with its bonds.", "film's_making": "The film is modelled by 7 cubic, periodic and stoichiometric cells of 150 atoms, with no surface and no hydrogen of their own. A learned potential cooled each from a melt, at 30 K/ps from 1,900 to 700 K, at no pressure. Most compositions were cooled more slowly, but those like this one then tend to crystallise. 1 more of this film's cells was dropped for beginning to crystallise. r²SCAN relaxed the cells to zero pressure, though a cube keeps a shear stress of about 1 GPa, and aged them: it put a vacancy (neutral, and +2) or a proton at each O, or a hydride beside each metal atom, relaxed, undid that and relaxed again, and kept any form that was over 0.04 eV lower with no O–O or metal–metal bond. A wider search can still find lower ones. A sputtered or ALD film isn't made so, and its structure may differ.", "known_errors": "At 30 sites of ten such defects in three compositions, r²SCAN's search was repeated with up to twice the starts and other random shakes. Of their 55 forms, 51 kept their energy within 0.05 eV. The other four differed by 0.3 to 0.5 eV (20 to 35% of r²SCAN's mean gap), two each way, so a search can miss a lower form. In cells four times as large, relaxed again in r²SCAN at the lower cutoff and with no new search, 55 formation energies moved by 0.13 eV, and 39 levels by 0.12 (root mean squares; both about 9% of that gap). Those of charged added O, of two holes and of two trapped electrons moved by up to 0.5. At the same structures, 16 r²SCAN levels differed in VASP by 0.04 eV, and 47 formation energies by 0.08 (root mean squares; 3 and 6% of that gap). From each method's conduction edge, 27 two-electron levels of added O, and of N, F or Cl in an O's place, lay on average 0.60 eV higher in r²SCAN than in the RPA with G₀W₀'s edge, and 0.42 higher in HSE06 (20 and 14% of G₀W₀'s gap). DD-PBE0's and HISS's differed from the RPA's by 2 and 4% of it (root mean squares).", "lab_check": "No energy or level of this defect in an amorphous film was compared with a measurement, so those and their trends with composition are unchecked. We found no sound measured energy of a peroxide of In, Ga or Zn. In crystals, the enthalpies of making Li₂O₂, SrO₂ and BaO₂ from their metals' oxides and O₂ were compared with measured ones, at 298 K and with r²SCAN's harmonic modes. HSE06's were too high by 0.29 eV for each added O (a root mean square; 49% of their size), which misses our bar of 0.2 eV, DD-PBE0's by 49%, HISS's by 41% and r²SCAN's by 27%. HSE06's changes between metals were off by 17% of the measured changes, within our bar of 50%. HSE06's gap of amorphous InGaZnO₄ is 21% under measured ones, and DD-PBE0's and HISS's are 8 to 9% over.", "cell": {"atoms": "Ga12 Zn60 O78", "side_Å": 12.43, "film's_density_g/cm³": 5.27}, "site": "cell 1, site 116, an O that was chosen beside its cell's widest void", "cell's_gap_eV": {"r²SCAN": 1.38, "HSE06": 2.58, "DD-PBE0": 3.65, "HISS": 3.5, "HSE06, relaxed": 2.58}, "calculated_static_permittivity_in_the_correction": 11.1, "charges": [{"charge": "0", "starting_structures": "28, of which 3 shared their charge with a band, or had another spin on the molecule", "it_is": "a triplet O₂ molecule", "bonds": ["O–O at 1.213 Å"], "its_anions": [{"atom": "O", "its_metals_(and_how_many_O_each_has)": "none", "Bader_charge_e": -0.06, "spin": 0.9}, {"atom": "O", "its_metals_(and_how_many_O_each_has)": "Zn at 2.46 Å (4 O)", "Bader_charge_e": -0.09, "spin": 0.88}], "from_the_chosen_site_Å": 2.82, "film's_change": {"furthest_move": "O by 0.10 Å"}, "atoms_within_3.5_Å_xyz": "O -0.31 0.52 0.05; O 0.31 -0.52 -0.05; Zn 2.40 -0.35 -1.34; O -2.66 -0.94 -0.72; O 2.76 1.00 0.23; Zn -2.55 1.04 -1.10; O 1.65 1.15 -2.23; Zn 2.23 0.57 2.03; O 0.63 1.69 2.50; O -1.16 -1.05 2.67; O -0.22 -3.04 0.76; O -1.60 2.72 -0.01; Ga 0.26 -2.19 2.35; Zn -1.60 -1.41 -2.44; O 1.87 -1.31 2.43; O 0.15 -2.24 -2.47; Zn 0.01 3.08 1.30; Zn -0.08 1.39 -3.07; Zn 0.90 -3.11 -0.91; O -1.79 0.54 -2.81; Zn 2.21 2.50 -0.92; Zn -2.22 -2.65 0.27; O 2.59 -2.18 -0.84", "its_own_atoms'_wavenumbers_cm⁻¹": [1506, 197, 169, 161, 110, 80], "formation_energy_eV": {"r²SCAN": 0.25, "HSE06": 0.74, "DD-PBE0": 0.72, "HISS": 0.69, "HSE06, relaxed": 0.72}, "to_add_for_a_free_energy_eV": {"against": "0.2 bar of O₂", "100 °C": 0.61, "250 °C": 0.84}}, {"charge": "−1", "starting_structures": "14", "it_is": "a superoxide ion", "bonds": ["O–O at 1.328 Å"], "its_anions": [{"atom": "O", "its_metals_(and_how_many_O_each_has)": "Zn at 1.99 Å (3 O)", "Bader_charge_e": -0.43, "spin": 0.43}, {"atom": "O", "its_metals_(and_how_many_O_each_has)": "Zn at 2.12 Å (4 O)", "Bader_charge_e": -0.4, "spin": 0.47}], "from_the_chosen_site_Å": 3.02, "film's_change": {"furthest_move": "O by 0.98 Å", "move_over_0.5_Å": "3 O and 2 Zn", "bonds_broken": "2 Zn–O", "bonds_made": "2 Zn–O"}, "atoms_within_3.5_Å_xyz": "O -0.23 0.60 0.16; O 0.23 -0.60 -0.16; Zn -2.09 0.71 -0.51; Zn 2.12 -0.40 -1.11; O 2.58 1.01 0.38; O 1.52 1.12 -2.14; Zn 1.92 0.59 2.12; O -2.82 -1.09 -0.51; O -1.90 0.49 -2.49; Zn -0.23 1.31 -2.93; Zn -1.74 -1.47 -2.27; O 0.40 1.73 2.70; O -1.84 2.66 0.06; Zn 1.97 2.46 -0.80; O -0.38 -3.10 0.92; Ga 0.06 -2.15 2.46; O -1.36 -1.03 2.79; Zn 0.73 -3.13 -0.75; O 1.69 -1.31 2.53; O -0.02 -2.34 -2.35; Zn -0.17 3.06 1.41; O 2.48 -2.30 -0.75", "its_own_atoms'_wavenumbers_cm⁻¹": [1171, 421, 306, 217, 166, 114], "highest_filled_Kohn–Sham_level,_where_it's_over_the_valence_edge_and_lies_at_the_defect,_from_the_conduction_edge_eV": {"r²SCAN": -0.64, "HSE06": -2.0, "DD-PBE0": -3.11, "HISS": -3.03, "HSE06, relaxed": -1.85}, "formation_energy_eV": {"r²SCAN": -0.38, "HSE06": -0.26, "DD-PBE0": -0.74, "HISS": -0.78, "HSE06, relaxed": -0.28}, "of_which_the_images'_correction_in_r²SCAN_eV": 0.11, "to_add_for_a_free_energy_eV": {"against": "0.2 bar of O₂", "100 °C": 0.69}}, {"charge": "−2", "starting_structures": "49", "it_is": "a peroxide ion", "bonds": ["O–O at 1.494 Å"], "its_anions": [{"atom": "O", "its_metals_(and_how_many_O_each_has)": "Ga at 1.93 Å (4 O), Zn at 1.93 Å (3 O)", "Bader_charge_e": -0.74}, {"atom": "O", "its_metals_(and_how_many_O_each_has)": "Zn at 1.97 Å (3 O), Zn at 2.08 Å (4 O)", "Bader_charge_e": -0.69}], "from_the_chosen_site_Å": 3.66, "film's_change": {"furthest_move": "O by 1.32 Å", "move_over_0.5_Å": "4 O, 3 Zn and 1 Ga", "bonds_broken": "6 Zn–O", "bonds_made": "4 Zn–O"}, "atoms_within_3.5_Å_xyz": "O -0.02 0.73 0.14; O 0.02 -0.73 -0.14; Zn 0.87 -1.09 1.72; Ga -1.47 1.40 -0.94; Zn 1.80 1.37 -0.01; Zn -0.23 -1.22 -2.03; O -0.66 0.67 -2.44; O 2.50 -0.09 1.13; O -2.71 0.67 0.17; O -1.00 -0.54 2.56; Zn -2.68 -0.58 1.57; O 2.07 1.79 -2.00; O 0.64 -3.05 1.37", "its_own_atoms'_wavenumbers_cm⁻¹": [845, 592, 491, 351, 242, 211], "highest_filled_Kohn–Sham_level,_where_it's_over_the_valence_edge_and_lies_at_the_defect,_from_the_conduction_edge_eV": {"HSE06, relaxed": -1.87}, "formation_energy_eV": {"r²SCAN": -0.56, "HSE06": -0.69, "DD-PBE0": -1.62, "HISS": -1.59, "HSE06, relaxed": -0.72}, "of_which_the_images'_correction_in_r²SCAN_eV": 0.54, "to_add_for_a_free_energy_eV": {"against": "0.2 bar of O₂"}}], "between_the_charges'_forms_in_r²SCAN_Å": {"0 and −1": 0.3, "0 and −2": 2.9, "−1 and −2": 3.1}, "levels_from_the_conduction_edge_eV": {"(0/−2)": {"r²SCAN": -0.4, "HSE06": -0.71, "DD-PBE0": -1.17, "HISS": -1.14, "HSE06, relaxed": -0.72}, "(0/−1)": {"r²SCAN": -0.63, "HSE06": -1.0, "DD-PBE0": -1.47, "HISS": -1.46, "HSE06, relaxed": -1.0}, "(−1/−2)": {"r²SCAN": -0.18, "HSE06": -0.43, "DD-PBE0": -0.88, "HISS": -0.81, "HSE06, relaxed": -0.44}}, "correlation_energy_U,_the_second_electron's_level_less_the_first's_eV": {"r²SCAN": 0.45, "HSE06": 0.57, "DD-PBE0": 0.59, "HISS": 0.65, "HSE06, relaxed": 0.56}, "stablest_of_these_charges_at_the_conduction_edge,_before_any_hop": {"r²SCAN": "−2", "HSE06": "−2", "DD-PBE0": "−2", "HISS": "−2", "HSE06, relaxed": "−2"}, "those_methods_agree_on_it": true, "notes": ["At charge −1, the film doesn't go back once the defect is undone, but in r²SCAN stays 0.10 eV over where it began.", "At charge −2, the film doesn't go back once the defect is undone, but in r²SCAN stays 0.09 eV over where it began."], "note_on_the_runs": "A run of rough relaxations has up to four, with the time of all and the steps of the longest.", "run_times": ["rough r²SCAN relaxations of a search, in our DFT code, 8 runs (150 to 152 atoms): 29 to 1,248 s each on 8 vCPUs (AMD EPYC).", "rough r²SCAN relaxations of a search, in our DFT code, 33 runs (150 to 152 atoms): 76 to 1,490 s each on 4 vCPUs (AMD EPYC, Intel Xeon).", "relaxations with a learned potential, and not DFT, 2 runs (152 atoms): 6 to 7 s each on one shared H100.", "r²SCAN relaxation and single point, in our DFT code (152 atoms): 533 s on 16 vCPUs (AMD EPYC).", "single points in HSE06, DD-PBE0, HISS, with the search for lower states, in our DFT code, 3 runs (152 atoms): 36 to 124 s each on one H100.", "HSE06 relaxation and single point, in our DFT code, 3 runs (152 atoms): 22 to 69 s each on one H100.", "r²SCAN force constants by finite differences, in our DFT code, 4 runs (150 to 152 atoms): 301 to 1,489 s each on 8 vCPUs (AMD EPYC, Intel Xeon).", "r²SCAN relaxation and single point, in our DFT code, 5 runs (150 to 152 atoms): 163 to 414 s each on 8 vCPUs (AMD EPYC, Intel Xeon).", "the molecule O₂ in each method, in our DFT code (2 atoms): 270 s on 8 vCPUs (AMD EPYC).", "single points in HSE06, DD-PBE0, HISS, with the search for lower states, in our DFT code (150 atoms): 35 s on one H200.", "HSE06 relaxation and single point, in our DFT code (150 atoms): 19 s on one H200.", "single points in r²SCAN, HSE06, DD-PBE0, HISS, with the search for lower states, in our DFT code (150 atoms): 97 s on one H200.", "single points in HSE06, with the search for lower states, in our DFT code (150 atoms): 37 s on one H200."]}